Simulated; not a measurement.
{"formula": "RbMgAlCl6", "space_group": "P-31c", "property": "electric field gradients and quadrupole couplings", "method": {"name": "r²SCAN+rVV10", "program": "dft", "known_error": "In our tests on 74 crystals, 83 quadrupole couplings of various elements lay typically 10% from the measured ones, and within 25% four times in five, though small ones can be far off."}, "notes": ["The gradients are for atoms at rest. Vzz is the tensor's principal value of largest size. A coupling is the size of eQVzz/h, for the isotope's tabulated quadrupole moment Q (Stone, IAEA, INDC(NDS)-0833, 2021).", "The remaining notes are on the crystal's structure and ground state.", "The gap of a halide in r²SCAN+rVV10 is typically 25 to 35% too narrow, by our tests."], "values": {"sites": {"Rb": {"Vzz_1e21_V_per_m2": -4.0, "asymmetry": 0.0, "isotope": "87Rb", "quadrupole_coupling_size_MHz": 12.9, "highest_NQR_line_MHz": 6.45}, "Mg": {"Vzz_1e21_V_per_m2": 0.23, "asymmetry": 0.0, "isotope": "25Mg", "quadrupole_coupling_size_MHz": 1.1, "highest_NQR_line_MHz": 0.329}, "Al": {"Vzz_1e21_V_per_m2": -0.08, "asymmetry": 0.0, "isotope": "27Al", "quadrupole_coupling_size_MHz": 0.283, "highest_NQR_line_MHz": 0.085}, "Cl": {"Vzz_1e21_V_per_m2": 9.3, "asymmetry": 0.79, "Vzz_axis": "towards a neighbouring Al", "isotope": "35Cl", "quadrupole_coupling_size_MHz": 18.4, "highest_NQR_line_MHz": 10.1}}}, "structure": {"cell": {"a": 6.262, "c": 14.526}, "sites": [["Rb", "2b", 0, 0, 0], ["Mg", "2c", "1/3", "2/3", 0.25], ["Al", "2d", "2/3", "1/3", 0.25], ["Cl", "12i", 0.0187, 0.3758, 0.6567]], "relaxed_in": "r²SCAN+rVV10", "starting_structure": "a calculated one from the Alexandria database"}, "ground_state": {"method": "r²SCAN+rVV10", "program": "dft", "energy_above_hull_meV_per_atom": 53, "magnetic_order": "none"}, "notes_on_the_results": {"notes": ["By Löwdin's projections, Cl's p orbital along the axis of Vzz holds 1.74 electrons, and the two across it 1.93 each on average. These counts move charge from anions to cations, so they compare only between sites with like neighbours, and to about 0.03 electron. In our tests an imbalance of under 0.2 electron followed the gradient poorly."]}, "run_times": {"this_property": ["r²SCAN+rVV10 single point with electric field gradients (18 atoms, 108 k-points): 9 s on 16 vCPUs (Intel Xeon).", "r²SCAN+rVV10 single point (18 atoms, 108 k-points): 11 s on 16 vCPUs (Intel Xeon).", "Together these used 5.3 vCPU-minutes."]}}